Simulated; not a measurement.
{"formula": "Fe3Co5", "space_group": "Fmmm", "property": "optical response and colour of a metal", "method": {"name": "r²SCAN", "program": "dft", "known_error": "In our tests on 21 metals, its reflectance near 633 nm missed the measured one by 4 percentage points in the median, but by 19 to 28 in copper, TiN and AuAl₂, and in an earlier test by 38 in VN."}, "notes": ["The spectrum is that of independent particles, without local fields or spin–orbit coupling. The free electrons' damping isn't calculated, but taken as 0.1 eV. The transitions between bands are smeared by 0.1 eV, and their lifetimes, which would smooth peaks and dips, are left out.", "A reflectance is a flat surface's at normal incidence, and the colour is that of its mirror reflection in daylight. They and ε are means over polarisations. The film is free-standing and has that mean ε, and the sunlight is AM1.5G. The sphere is far smaller than the wavelength, and a value for a range is a mean over photon energy. The dip is the lowest clear local minimum from 390 to 750 nm, and its place is only rough.", "These are the figures of the magnetic order that is given, and can change much with that order. The plasma energy and colour can be far off if the moments are false.", "The lowest plasmon is taken as the first energy at which ε₁ rises through zero with an ε₂ under 2, or under 5 if that zero is sharp. The strongest peak of energy loss can lie far higher.", "The remaining notes are on the crystal's structure and ground state.", "r²SCAN puts the magnetic metals Cr, Fe and Co too low in energy beside many of their compounds, so one that has been made can seem unstable, most of all where that element is among its competing phases.", "r²SCAN can give a metal moments that are too large, or that the real one lacks, and can choose the wrong order."], "caution": "The crystal's structure or ground state is in some doubt; see the notes after the results.", "values": {"unscreened_plasma_energy_of_free_electrons_eV": 7.43, "polarisation_of_plasmon_and_onset": "none, as they are those of the mean ε", "lowest_plasmon_eV": 6.88, "interband_onset_eV": null, "reflectance_percent": {"450 nm": 54, "550 nm": 53, "633 nm": 53, "650 nm": 53}, "permittivity_at_633_nm": {"ε1": -1.6, "ε2": 17}, "dip_in_reflectance": {"wavelength_nm": 600, "reflectance_percent": 53}, "interband_ε2": {"0.5 eV": 26, "0.75 eV": 19, "1 eV": 18, "1.25 eV": 14, "1.5 eV": 13, "2 eV": 17, "3 eV": 18, "5 eV": 4.8}, "plasmonic_quality_−ε1/ε2_at_633_nm": 0.1, "colour_CIELAB": {"L*": 78, "a*": 0, "b*": -1, "C*": 1}, "sunlight_absorbed_by_an_opaque_piece_percent": 34, "daylight_through_a_10_nm_film_percent": 24, "width_of_hyperbolic_range_eV": 0.0, "absorption_of_a_small_sphere_in_water_um2_per_um3": {"400 to 700 nm": 14, "700 to 1350 nm": 5.7}, "mean_interband_ε2_from_800_to_2500_nm": 17}, "structure": {"cell": {"a": 5.651, "b": 7.989, "c": 8.003}, "sites": [["Fe", "4a", 0, 0, 0], ["Fe", "8d", 0.25, 0, 0.25], ["Co", "4b", 0, 0, 0.5], ["Co", "8c", 0, 0.25, 0.25], ["Co", "8e", 0.25, 0.25, 0]], "relaxed_in": "r²SCAN", "starting_structure": "a calculated one from the Alexandria database"}, "ground_state": {"method": "r²SCAN", "program": "dft", "energy_above_hull_meV_per_atom": 53, "magnetic_order": "ferromagnetic"}, "notes_on_the_results": {"notes": ["The free electrons' plasma energy is 7.43 eV (7.4 along a, 7.5 along b and 7.4 along c). With the transitions between bands, the lowest plasmon lies at 6.88 eV, where the mean ε₁ rises through zero and ε₂, with the free electrons' part, is 2.9. With such a loss a zero counts only if its width is under a fifth of its energy, and this one's width is 1.32 eV. By axis, the lowest plasmons are: none under 8 eV (a zero at 6.95 eV is too damped) along a, none under 8 eV (a zero at 2.42 eV is too damped) along b and 6.88 eV (a zero at 1.99 eV is too damped) along c.", "Up to 8 eV, the mean ε₂ of the transitions between bands has local peaks of 18 at 2.8 eV and 6.9 at 7.4 eV. It is already over 1 at 0.3 eV, the lowest energy that is looked at, so no onset is given. A clear window, in which it stays under 1 just above the plasmon, is looked for only where the plasmon lies under 5 eV.", "At 633 nm, depending on the polarisation, it reflects 54% along a, 54% along b and 51% along c, a contrast of 3 points.", "The absorption of a small sphere of it in water has no strong, clear peak between 0.5 and 5 eV, but rises to 99 μm² per μm³ by 5 eV. The sphere's plasmon needs ε₁ near −3.5 and a small ε₂.", "From 2.43 eV to 2.61 eV, ε₁ is negative for one polarisation and positive for another, and that is the widest of several such stretches. But to count as hyperbolic it has to be larger in size than ε₂ in both, and no such range is 0.05 eV wide. Within that stretch it comes nearest at 2.52 eV, where ε is −2.6 + 17i along a, 0.38 + 18i along b and −0.58 + 19i along c.", "The remaining notes are on the crystal's structure and ground state.", "Another structure of this formula, one from Alexandria in space group Cmmm, lies 39 meV per atom below the crystal."]}, "run_times": {"this_property": ["r²SCAN single point with independent-particle optics (8 atoms, 10×10×10 k-mesh, 150 bands, k·p interpolation between the k-points, spin-polarised): 3.5 min on 16 vCPUs (Intel Xeon)."]}}